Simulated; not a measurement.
{"material": "amorphous Si₈₁La₁₄Al₅ oxynitride with 19% N", "nominal_atomic_percent": {"Al": 1.82, "La": 5.11, "N": 12.07, "O": 51.43, "Si": 29.57}, "how_its_cells_were_made": "The learned potential PET-MAD-S 1.6 cooled 6 melts of about 100 atoms (starting temperature 3900 to 4500 K) at 87 to 98 K/ps, with its pressure corrected to DFT's, to 45% of their starting temperature, and then to 300 K in a few ps. VASP, in r²SCAN+rVV10 without spin, then relaxed each glass's atoms and volume at 0 K. Springs kept the hot anions from pairing. So fast a quench leaves more disorder than a real glass has, and the composition may really crystallise or unmix.", "cell": "Number 3 of 6. One cell's values scatter about the glass's.", "atoms_in_the_cell": {"Al": 1, "La": 5, "N": 12, "O": 51, "Si": 30}, "structure": {"method": "A learned potential's quench, last relaxed in r²SCAN+rVV10 by our DFT code.", "cubic_cell_side_angstrom": 10.967, "positions_angstrom": {"Al": [[4.73, 2.45, 4.23]], "La": [[6.02, 6.11, 8.18], [6.93, 3.06, 1.87], [10.61, 2.41, 3.35], [1.04, 6.37, 2.34], [10.77, 7.05, 9.61]], "N": [[8.61, 9.02, 3.56], [8.03, 4.87, 0.41], [9.94, 9.14, 8.64], [1.67, 5.51, 5.05], [5.84, 7.73, 3.65], [4.07, 6.25, 9.67], [8.96, 4.53, 5.89], [8.5, 6.62, 4.07], [3.16, 0.59, 9.49], [2.2, 2.06, 7.4], [7.86, 10.06, 10.31], [8.98, 5.37, 8.66]], "O": [[7.35, 8.41, 8.18], [1.39, 10.81, 0.39], [1.87, 10.52, 6.4], [2.34, 4.22, 9.05], [4.54, 2.69, 2.47], [10.63, 10.61, 2.39], [5.37, 7.17, 6.33], [2.28, 3.97, 2.83], [9.0, 8.17, 6.23], [8.32, 3.72, 3.77], [6.48, 1.37, 0.28], [8.4, 10.61, 6.97], [6.41, 2.65, 4.54], [1.34, 8.57, 1.92], [0.03, 7.6, 4.7], [1.81, 7.83, 6.64], [6.84, 3.34, 6.87], [10.09, 6.57, 1.0], [6.78, 3.89, 9.31], [3.62, 8.91, 10.64], [0.93, 2.17, 9.81], [2.51, 2.01, 0.96], [1.21, 1.69, 4.85], [10.54, 2.51, 1.07], [10.5, 4.85, 3.44], [3.84, 9.21, 5.49], [8.42, 7.4, 10.31], [1.6, 5.97, 10.87], [10.86, 6.21, 7.03], [10.41, 9.19, 0.19], [0.02, 3.73, 7.73], [5.48, 10.38, 9.52], [9.99, 0.6, 10.16], [10.75, 0.94, 7.0], [9.22, 2.96, 9.76], [7.05, 1.29, 8.69], [3.82, 3.7, 5.0], [3.45, 9.2, 8.12], [4.39, 0.75, 4.46], [3.56, 4.29, 0.49], [4.47, 7.11, 1.36], [6.09, 9.77, 5.49], [9.94, 10.82, 4.8], [5.98, 5.15, 2.55], [4.47, 0.44, 7.04], [4.75, 2.63, 8.36], [7.5, 7.34, 1.62], [3.67, 6.03, 3.53], [8.5, 0.97, 2.87], [8.71, 1.91, 5.65], [5.95, 7.81, 10.19]], "Si": [[4.44, 7.48, 10.76], [9.58, 10.03, 10.02], [7.51, 7.71, 3.18], [3.67, 1.47, 8.04], [1.35, 3.15, 8.38], [2.9, 4.77, 4.28], [3.25, 3.25, 1.69], [5.05, 6.41, 2.73], [3.92, 10.0, 9.48], [0.92, 6.7, 5.82], [6.39, 2.69, 8.27], [7.34, 8.53, 9.83], [5.4, 8.28, 5.2], [2.07, 1.11, 10.68], [1.26, 1.07, 6.3], [10.29, 2.1, 10.55], [2.65, 9.16, 6.72], [4.77, 10.72, 5.6], [7.72, 3.19, 5.41], [8.5, 6.43, 0.72], [9.14, 5.07, 4.26], [9.41, 0.58, 6.16], [6.72, 0.38, 10.04], [9.24, 10.6, 3.31], [9.4, 7.95, 4.69], [9.85, 4.89, 7.29], [0.52, 9.76, 1.31], [8.72, 9.11, 7.5], [8.33, 4.33, 9.82], [2.89, 5.2, 10.26]]}}, "density": {"method": "The volume that VASP's r²SCAN+rVV10 gave after the learned potential's quench.", "known_error": "It was 4% from the measured density (root mean square) in 45 oxide glasses and dense films.", "g_per_cm3": 3.21}, "thermal_conductivity": {"method": "Calculated by the harmonic theory of Allen and Feldman, in r²SCAN+rVV10 without spin, by our plane-wave PAW DFT code. That relaxed the cell's atoms again at its volume, to 0.003 eV/Å, and found its force constants by perturbation theory, at 500 eV and Γ. They were interpolated to 4×4×4 wavevectors, with the long-ranged forces of the Born charges. A mode's diffusivity sums its couplings to the others by the heat flux, and we gave that sum's delta function a Gaussian's standard deviation of 1.5 meV, which is four spacings of the lower half of the modes. The modes have Bose–Einstein statistics, and the structure is frozen at every temperature. Anharmonicity, the long free paths of sound waves, any electrons' heat and a film's interfaces are left out.", "known_error": "It usually reads low, and it failed its check on films. For about 55 bulk oxide glasses at room temperature, it gave a median 0.8 of the measured value, and 0.65 to 1.1 for eight in ten. About a quarter of those were measured as diffusivities, which we multiplied by our own heat capacities. For 19 oxide and nitride films the median was 0.8 too, but that range was 0.5 to 1.6, and it predicted the changes between one laboratory's films no better than assuming none. In–Zn and In–Ga–Zn oxides read 0.45 to 0.75, and no oxide of Hf or Zr could be checked. Other temperatures are nearly unchecked, and the cold values can be much lower still, as Si₃N₄'s was at 100 K.", "at_300_k_w_per_m_k": 0.936, "along_x_y_and_z_at_300_k_w_per_m_k": [0.89, 1.03, 0.893], "by_temperature_w_per_m_k": {"100 K": 0.429, "150 K": 0.622, "200 K": 0.761, "250 K": 0.861, "300 K": 0.936, "400 K": 1.04, "500 K": 1.1, "600 K": 1.14}}, "dielectric_response": {"method": "Perturbation theory in r²SCAN+rVV10 by our DFT code, on a shifted 2×2×2 mesh, with the ions' part from the harmonic modes at Γ. One soft mode can dominate that part in a cell.", "known_error": "These weren't themselves checked against measurements. In 356 oxide cells both constants were a median 2% above those of a method in VASP, whose static constant erred by about 25% against measured oxides. That one was 1.6 to 1.8 times too high for five of nine films with much La or Zr, and only 0.4 to 0.6 of the four highest measured constants, those of Nb₂O₅, SrTa₂O₆, LaLuO₃ and a bismuth borate.", "electronic_dielectric_constant": 2.87, "static_dielectric_constant": 7.51, "mean_born_charges_e": {"Al": 2.77, "La": 3.95, "N": -2.16, "O": -1.87, "Si": 3.3}}, "run_times": ["r²SCAN+rVV10 relaxation, perturbation theory with a field and Allen–Feldman sums in our DFT code (99 atoms): 369 s on 16 vCPUs (AMD EPYC)."]}